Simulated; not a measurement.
{"material": "rutile TiO₂ with 2 Lu for Ti and 1 O vacancy in 16 formula units, in the lowest arrangement found, stress-free", "wanted": "its energy against competing phases", "series": ["rutile TiO₂ with 2 M for Ti and 1 O vacancy in 16 formula units, in the lowest arrangement found, stress-free: M changes", "rutile TiO₂ with n times 2 Lu for Ti and 1 O vacancy, in the lowest arrangement found, stress-free: the share changes"], "method": "Plane-wave PAW DFT in VASP 6.6.1 (a patched build, r10 and r13), at 0 K and without spin, in a neutral periodic cell, Ti₁₄Lu₂O₃₁. It has a cutoff of 600 eV, mostly the GW potentials, a correction for Pulay stress, and 8 k-points, moved a quarter of a step off Γ. The 4f shell of Lu is held in the core. The learned potential PET-MAD relaxed all 44 distinct arrangements of the added and missing atoms. It then searched for distortions from 218 shaken starts, and PBEsol relaxed its lowest 7 minima and went on from the lowest. The arrangements had two searches, of which the second and longer favoured symmetric ones, and replaced the first only if PBEsol put it 3 meV per formula unit lower. As the cell repeats, its added Lu atoms form endless rows of sites under 4.7 Å apart. Each functional relaxed the atoms and the lattice itself, and went on downhill wherever a vibration at Γ was unstable, alone or with a strain, whose stiffness was taken from the learned potential. So only distortions with this cell's period were tried. Each other phase has its own search and relaxations, in a cell and on a k-mesh of its own. The α-PbO₂-type and brookite cells had no test of their vibrations in DFT. PBEsol had put another form of the anatase cell, with 7.7% less volume, within 36 meV per formula unit of its own, so r²SCAN+rVV10 and the LDA then relaxed it too. Since the functionals then had different forms of the anatase cell, r²SCAN+rVV10, PBEsol and the LDA each relaxed another functional's form too. That gave no minimum of this phase over 0.5 meV per formula unit below the one that each functional already had, which may be such a form itself. Each functional's values are for the lowest minimum of this phase that it reached, to within 0.5 meV per formula unit, and any force constants that it takes from PBEsol are for PBEsol's own relaxation of that form or of its start. HSE06's energies are for the r²SCAN+rVV10 structures, as PBEsol's on a fine k-mesh plus the hybrid's change from it on a coarse one.", "definitions": "A formula unit is that of the undoped host, TiO₂, with its share of any added or missing atoms. Energies have no zero-point or thermal part, and no surfaces. A cell's framework is the bonds of the cations on Ti's sites, up to 1.3 times each one's mean length. The cell counts as its phase while it keeps most of the ideal framework's bonds, gains few others, and keeps roughly its shape, so it may be tilted, distorted, or rebuilt around a dopant. Coordinations are Hoppe's effective ones.", "known_errors": ["Against measurements, where the first method is judged by marks that were set beforehand.", "The enthalpy from undoped rutile to anatase, brookite and α-PbO₂-type TiO₂, in r²SCAN+rVV10, PBEsol, the LDA and HSE06: 3 changes are off by 169%, 287%, 240% and 305% of their mean size (mark 50%); the sign is right in 0, 0, 0 and 0 of 3 (mark 100%). That misses.", "Every method here puts undoped anatase, brookite and α-PbO₂-type TiO₂ below rutile, though all three are measured to lie above it.", "In four cases, finer k-meshes moved these energies by up to 1.5 meV per formula unit (6% of that difference), and HSE06's by up to 4 meV (1% of that one).", "A doped cell is one arrangement, and not an average over them. So the arrangement, and the cell's shape, can decide the sign of a change, and of a trend with the share.", "The learned potential slightly favours polar forms. Of the first 135 cells that were searched again from another seed, two ended lower, by 1 and 4 meV per formula unit. "], "doubts": ["Some of these results are doubtful; see the notes after them."], "the anatase phase's energy over the rutile one's, in meV per formula unit": {"r²SCAN+rVV10": 9.5, "LDA": -29.8, "HSE06": -74.7, "methods_agree_on_the_sign": "no"}, "the α-PbO₂-type phase's energy over the rutile one's, in meV per formula unit": {"r²SCAN+rVV10": -27.1, "LDA": -33.7, "HSE06": -6.4, "methods_agree_on_the_sign": "yes"}, "changes": {"from": "rutile TiO₂, stress-free", "the anatase phase's energy over the rutile one's, in meV per formula unit": {"r²SCAN+rVV10": 13.8, "LDA": 4.8, "HSE06": 16.6, "methods_agree_on_the_sign": "yes"}, "the α-PbO₂-type phase's energy over the rutile one's, in meV per formula unit": {"r²SCAN+rVV10": -0.5, "LDA": -5.2, "HSE06": -0.2, "methods_agree_on_the_sign": "no"}}, "each_phase_in_r²SCAN+rVV10": {"rutile": {"space_group": "P1", "a_b_c_A": [4.623, 4.642, 3.025], "volume_per_formula_unit_A3": 32.43, "mean_bond_A_and_coordination": {"Ti": [1.933, 5.4], "Lu": [2.165, 6.0]}, "framework's_bonds": {"ideal": 93, "lost": 0, "new": 0}, "largest_shift_from_an_ideal_site_A": 0.44, "HSE06_gap_eV": 3.69}, "anatase": {"space_group": "P1", "a_b_c_A": [3.798, 3.799, 9.832], "volume_per_formula_unit_A3": 35.46, "mean_bond_A_and_coordination": {"Lu": [2.151, 5.7], "Ti": [1.934, 5.7]}, "framework's_bonds": {"ideal": 93, "lost": 0, "new": 0}, "largest_shift_from_an_ideal_site_A": 0.49, "HSE06_gap_eV": 3.81}, "α-PbO₂-type": {"space_group": "P1", "a_b_c_A": [4.617, 5.496, 4.978], "volume_per_formula_unit_A3": 31.56, "mean_bond_A_and_coordination": {"Ti": [1.928, 5.3], "Lu": [2.206, 6.1]}, "framework's_bonds": {"ideal": 93, "lost": 0, "new": 2}, "largest_shift_from_an_ideal_site_A": 0.55, "HSE06_gap_eV": 4.18}, "brookite": {"space_group": "P1", "a_b_c_A": [9.359, 5.525, 5.204], "volume_per_formula_unit_A3": 33.63, "mean_bond_A_and_coordination": {"Ti": [1.926, 5.4], "Lu": [2.16, 5.9]}, "framework's_bonds": {"ideal": 93, "lost": 1, "new": 0}, "largest_shift_from_an_ideal_site_A": 0.48, "HSE06_gap_eV": 4.19}}, "notes_on_the_results": {"doubts": ["The anatase cell ends in another form in the LDA than in r²SCAN+rVV10 and PBEsol, so their values are for different structures, in which some distances differ by about 2.0 Å or more, even at one volume.", "The anatase cell may be better seen as another phase, since in the LDA 5 of its Ti's octahedra have twisted into trigonal prisms.", "The anatase cell is partly rebuilt, since in the LDA its framework has 10 bonds that the ideal phase lacks.", "The anatase cell is at the edge of what counts as that phase, since in the LDA its bonds or its shape have changed by more than the search itself allowed.", "The functionals end in different forms of the anatase cell, whose framework's bonds number 93 in r²SCAN+rVV10, 93 in PBEsol and 100 in the LDA.", "The α-PbO₂-type cell is partly rebuilt, since its framework has 2 bonds that the ideal phase lacks."]}, "run_times": ["a search with the learned potential PET-MAD, 4 runs (47 atoms): 355 to 486 s each on 16 vCPUs (AMD EPYC, Intel Xeon).", "a search with the learned potential PET-MAD, 4 runs (47 atoms): 230 to 593 s each on 32 vCPUs (AMD EPYC, Intel Xeon).", "PBEsol relaxation in VASP, 29 runs (47 atoms): 110 to 1,237 s each on 32 vCPUs (AMD EPYC, Intel Xeon).", "PBEsol forces on displaced atoms in VASP, 45 runs (47 atoms): 1,156 to 3,396 s each on 32 vCPUs (AMD EPYC, Intel Xeon).", "r²SCAN+rVV10 relaxation in VASP, 12 runs (47 atoms): 517 to 2,702 s each on 32 vCPUs (AMD EPYC, Intel Xeon).", "PBEsol permittivity and Born charges by perturbation theory in VASP, 4 runs (47 atoms): 1,902 to 4,071 s each on 32 vCPUs (AMD EPYC).", "r²SCAN+rVV10 forces on displaced atoms in VASP, 17 runs (47 atoms): 980 to 2,624 s each on 32 vCPUs (AMD EPYC, Intel Xeon).", "LDA relaxation in VASP, 7 runs (47 atoms): 211 to 807 s each on 32 vCPUs (AMD EPYC, Intel Xeon).", "LDA forces on displaced atoms in VASP, 18 runs (47 atoms): 217 to 2,005 s each on 32 vCPUs (AMD EPYC, Intel Xeon).", "r²SCAN+rVV10 relaxation under constant forces in VASP, 8 runs (47 atoms): 980 to 4,276 s each on 32 vCPUs (AMD EPYC).", "r²SCAN+rVV10 levels on a fine mesh in VASP (47 atoms): 1,666 s on 32 vCPUs (Intel Xeon).", "PBEsol relaxation under constant forces in VASP, 4 runs (47 atoms): 491 to 1,242 s each on 32 vCPUs (AMD EPYC).", "PBEsol levels on a fine mesh in VASP, 5 runs (47 atoms): 548 to 1,200 s each on 32 vCPUs (AMD EPYC, Intel Xeon).", "LDA permittivity and Born charges by perturbation theory in VASP (47 atoms): 3,278 s on 32 vCPUs (AMD EPYC).", "LDA relaxation under constant forces in VASP, 4 runs (47 atoms): 572 to 1,254 s each on 32 vCPUs (AMD EPYC, Intel Xeon).", "LDA levels on a fine mesh in VASP (47 atoms): 1,439 s on 32 vCPUs (Intel Xeon).", "HSE06 single point in VASP, 4 runs (47 atoms): 1,597 to 2,108 s each on 32 vCPUs (AMD EPYC, Intel Xeon).", "dielectric-dependent hybrid single point in VASP (47 atoms): 2,376 s on 32 vCPUs (AMD EPYC)."]}